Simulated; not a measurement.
{"formula": "Sr2ZnTeO6", "space_group": "C2/m", "property": "refractive index and optical absorption", "method": {"name": "r²SCAN by independent particles, moved to HSE06's gap, without excitons, local fields, phonons or spin–orbit coupling", "program": "dft", "known_error": "In our tests on 54 crystals with direct gaps over 1.2 eV, it missed the refractive index measured below the gap by 3% on average, while Abbe numbers were about a quarter too high, and absorption near the edge was often only half the measured."}, "notes": ["If p, d or f levels of Te form a band edge, spin–orbit coupling mixes them, which can brighten a weak or forbidden transition, though not one that parity forbids.", "The onsets share the error of HSE06's gap. In our tests on 31 oxides and halides of Zn, Cd, Ga, In, Ge, Sn or Sb, HSE06's gap was nearly always narrower than the measured one, by 0.55 eV on average.", "The remaining notes are on the crystal's structure and ground state.", "The gap of an oxide of Zn, Cd, In or tetravalent Sn in r²SCAN is often half the real one."], "values": {"refractive_index_at_long_wavelengths": 1.93, "electronic_permittivity": 3.71, "refractive_index_at_589_nm": 1.96, "refractive_index_at_589_nm_by_polarisation": {"along b": 1.96, "nearly perpendicular to the bc plane": 1.96, "at 7° from c": 1.97}, "birefringence_at_long_wavelengths": 0.014, "birefringence_at_589_nm": 0.015, "abbe_number": 35, "onset_of_direct_absorption_at_1_per_μm_eV": 4.06, "onset_above_band_gap_eV": 0.6, "onset_of_direct_absorption_at_10_per_μm_eV": 4.7, "direct_absorption_at_589_nm_per_μm": 0, "efficiency_of_an_ideal_solar_cell_0.5_μm_thick_by_direct_absorption_percent": 0.0}, "structure": {"cell": {"a": 9.71, "b": 5.612, "c": 5.671, "beta": 125.55}, "sites": [["Sr", "4i", 0.2501, 0, 0.7473], ["Zn", "2a", 0, 0, 0], ["Te", "2d", 0, 0.5, 0.5], ["O", "4i", 0.2598, 0, 0.2032], ["O", "8j", 0.03, 0.2588, 0.292]], "relaxed_in": "r²SCAN", "starting_structure": "a calculated one from the Open Quantum Materials Database"}, "ground_state": {"method": "r²SCAN", "program": "dft", "energy_above_hull_meV_per_atom": 6, "magnetic_order": "none"}, "notes_on_the_results": {"notes": ["Every transition is moved up by 1.05 eV, which makes the least direct gap 3.46 eV, as in HSE06. That is also its band gap.", "The transition across r²SCAN's least direct gap, at Γ, is forbidden or nearly so: its Kane energy 2|p|²/m is under 0.01 eV. The first transition at that point whose mean Kane energy is 1 eV or more lies 0.75 eV higher.", "Direct absorption that is under 1 per μm, but can still matter in a thick piece, begins at the least direct gap of 3.46 eV.", "The polarisations' onsets lie close together: their spread, from where one reaches 1 per μm to where all do, is 0.03 eV.", "Up to 10 eV, the mean ε₂, smoothed, has peaks of 1.7 at 6.4 eV and 4.2 at 8.6 eV."]}, "run_times": {"this_property": ["HSE06 single point with band energies (10 atoms, 4×4×4 k-mesh, bands at 2 k-points): 30 s on 16 vCPUs (AMD EPYC).", "r²SCAN single point with independent-particle optics, 2 runs (10 atoms, 5×5×5 k-mesh): 9 s (1 k-point for the optics, 25 empty bands) and 6.0 min (39 empty bands) on 4 vCPUs (AMD EPYC).", "Together these used 33 vCPU-minutes."]}}